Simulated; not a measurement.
{"molecule": "NiOCl", "what": "The cross section and rate for the ionisation of chlorooxonickel by electrons, with its polarisability, in the gas", "formula": "ClNiO", "about": "Each species is calculated as one molecule in vacuum, in its lowest form found. Molecules are chosen to fill series, and some have never been made.", "series": ["The ions of MOCl, in the gas", "The ions of Ni(O)X, in the gas"], "method": {"structure": "The lowest form found of the neutral, a quartet, from starts that the learned potential OrbMol-v2 proposed. It was relaxed in ωB97X-D3(BJ), in PySCF.", "cross_section": "The binary-encounter-Bethe (BEB) model of Kim and Rudd (Phys. Rev. A 50, 3954), a formula with no fitted constant, on the binding and kinetic energies of Hartree–Fock orbitals from PySCF 2.15.1. Those are in def2-TZVP. The level with the largest share (89%) of the orbital that ωB97X-D3(BJ)'s ion lacks is moved to ωB97M-V's vertical ionisation energy, as is any that lies above that, and the others keep Hartree–Fock's energies, which are often too deep. The rates depend strongly on those levels, so they're rougher than the peak. It's the total over all the ions that a collision gives, but leaves out excitation followed by autoionisation. Orbitals of like energies are listed together. Atoms beyond Ne have that basis uncontracted, and SBKJC core potentials, after Huo and Kim (Chem. Phys. Lett. 319, 576). Ionisation from those cores is left out.", "on_G₀W₀'s_levels": "The same sum, on ωB97X-D3(BJ)'s orbitals in that basis, with their binding energies from PySCF's G₀W₀ (density-fitted, by analytic continuation), and with no level moved. Each estimates a band of the photoelectron spectrum, without spin–orbit coupling, though beyond about 20 eV a real band often breaks up into satellites. Levels that DFT puts deeper than 40 eV only keep DFT's energies, and are marked so. A level's make-up is Löwdin's, in the free atoms' orbitals. Each spin has levels of its own, which only roughly stand for the ion's multiplets.", "dipole_and_polarisability": "ωB97M-V without its VV10 term, in PySCF, with all electrons in x2c-TZVPPall and diffuse functions. The polarisability is the electronic part alone, from the dipole in small static fields."}, "checks_against_measurements": ["On 1 measured peak cross section of a transition metal's compound, BEB on Hartree–Fock's levels is off by 0.30 Å² (2.0%), but that is too few to judge. BEB on G₀W₀'s levels is off by 9.7%.", "The rates, and the cross sections away from the peak, aren't checked.", "On 23 measured first photoelectron bands of transition metals' compounds (mostly closed shells), G₀W₀ is off by a mean of 0.25 eV (2.6%) and at most 0.7 eV, which passes the limit of 5% that was set beforehand. Their deeper levels aren't checked.", "On 16 measured polarisabilities (of hydrides, halides, three metallocenes and OsO4), ωB97M-V is off by a mean of 0.31 Å³ (3.6%), which passes the limit of 6% that was set beforehand, as do its trends. It had no case like this one, so this counts as unchecked."], "doubts": ["Some of these results are doubtful; see the notes after them."], "vertical_ionisation_energy_eV": {"ωB97M-V": 11.25, "PBE0-D3(BJ)": 11.16, "r²SCAN-D4": 11.03, "B2GP-PLYP-D3(BJ)": 10.6, "CCSD(T)": 11.28}, "Hartree–Fock_orbitals_[binding_eV,kinetic_eV,electrons]": [[11.1, 65.6, 2, "moved to the ionisation energy"], [11.8, 29.0, 2, "moved to the ionisation energy"], [12.9, 30.8, 1], [13.0, 101.9, 2], [13.2, 28.3, 1], [15.5, 233.6, 2], [16.3, 117.4, 1], [16.5, 66.8, 1], [17.8, 141.2, 2], [17.9, 242.3, 2], [21.0, 175.7, 2], [21.5, 183.7, 1], [28.3, 15.6, 1], [28.4, 18.6, 1], [32.2, 78.4, 1], [39.0, 87.7, 1], [84.5, 123.9, 1], [87.1, 125.6, 2], [91.5, 126.8, 2], [95.0, 128.6, 1], [132.7, 66.0, 1], [138.2, 67.0, 1], [562.4, 794.6, 2]], "BEB_cross_section_Å²": {"12 eV": 0.125, "15 eV": 0.848, "20 eV": 2.22, "30 eV": 4.26, "50 eV": 6.21, "70 eV": 6.84, "100 eV": 6.97, "200 eV": 6.09, "500 eV": 3.98, "1000 eV": 2.54}, "its_peak": {"eV": 92, "Å²": 6.98}, "BEB_rate_coefficient_for_Maxwellian_electrons_m³_per_s": {"kT = 2 eV": {"value": 1.1e-16, "with_the_methods'_highest_and_lowest_ionisation_energies": [1.1e-16, 1.4e-16]}, "kT = 3 eV": {"value": 1.1e-15, "with_the_methods'_highest_and_lowest_ionisation_energies": [1.1e-15, 1.3e-15]}, "kT = 5 eV": {"value": 7.8e-15, "with_the_methods'_highest_and_lowest_ionisation_energies": [7.7e-15, 8.6e-15]}, "kT = 10 eV": {"value": 4.3e-14, "with_the_methods'_highest_and_lowest_ionisation_energies": [4.3e-14, 4.6e-14]}}, "on_G₀W₀'s_levels": {"G₀W₀_levels_[binding_eV,kinetic_eV,electrons,make-up]": [[11.4, 40.0, 1, "87% Cl 3p"], [11.5, 29.5, 1, "79% Cl 3p"], [11.5, 49.4, 2, "88% Cl 3p"], [12.0, 203.3, 1, "83% Ni 3d"], [12.1, 237.8, 1, "100% Ni 3d"], [12.6, 55.5, 2, "61% Cl 3p"], [13.0, 95.4, 2, "56% O 2p, 26% Ni 3d"], [13.2, 94.4, 1, "75% O 2p"], [13.4, 172.4, 1, "75% Ni 3d"], [13.6, 124.3, 1, "62% O 2p, 28% Ni 3d"], [13.7, 241.4, 2, "99% Ni 3d"], [14.6, 98.5, 1, "41% O 2p, 29% Ni 3d"], [15.9, 199.6, 1, "80% Ni 3d"], [16.1, 168.7, 1, "65% Ni 3d, 34% O 2p"], [16.6, 171.6, 1, "61% Ni 3d, 26% O 2p"], [24.5, 16.8, 2, "93% Cl 3s"], [28.4, 81.8, 1, "88% O 2s"], [31.1, 86.0, 1, "90% O 2s"], [76.0, 125.2, 3, "100% Ni 3p", "DFT's"], [77.9, 126.2, 2, "100% Ni 3p", "DFT's"], [80.3, 127.1, 1, "99% Ni 3p", "DFT's"], [117.0, 65.9, 1, "99% Ni 3s", "DFT's"], [119.6, 66.5, 1, "99% Ni 3s", "DFT's"], [524.8, 794.0, 2, "100% O 1s", "DFT's"]], "BEB_cross_section_Å²": {"12 eV": 0.0842, "15 eV": 0.941, "20 eV": 2.57, "30 eV": 4.86, "50 eV": 7.04, "70 eV": 7.76, "100 eV": 7.94, "200 eV": 6.99, "500 eV": 4.59, "1000 eV": 2.94}, "its_peak": {"eV": 94, "Å²": 7.94}, "BEB_rate_coefficient_for_Maxwellian_electrons_m³_per_s": {"kT = 2 eV": 1.2e-16, "kT = 3 eV": 1.2e-15, "kT = 5 eV": 8.8e-15, "kT = 10 eV": 4.9e-14}, "agreement": "Its first level, at 11.40 eV, is 1% above ωB97M-V's vertical ionisation energy without its spin–orbit shift. Its peak is 14% above that on Hartree–Fock's levels, and its rate at kT = 3 eV is 11% above theirs."}, "in_ωB97M-V": {"dipole_moment_D": 0.84, "mean_polarisability_Å³": 6.75}, "atoms_in_ωB97X-D3(BJ)_Å": "Ni 0.000 0.000 0.000; O -1.294 0.482 0.873; Cl 1.667 -0.613 -1.115", "notes_on_the_results": {"doubts": ["In ωB97M-V, NiOCl⁺ at the neutral's structure is a mixture of spins (⟨S²⟩ is 2.91, against 2.00 for a pure triplet), and no energy is corrected for that."]}, "run_times": ["ωB97X-D3(BJ) relaxations of a neutral species, with its vibrations, and its single points in four functionals and with spin–orbit coupling, and its ions at that structure, its Hartree–Fock orbitals and its dipole in small fields, in PySCF (3 atoms): 506 s on 4 vCPUs (AMD EPYC).", "ωB97X-D3(BJ) single points of a neutral and its cation, with the neutral's Hartree–Fock orbitals and G0W0 levels, in PySCF (3 atoms): 68 s on 4 vCPUs (AMD EPYC)."]}